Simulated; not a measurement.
{"formula": "RaBe(PO4)F", "space_group": "Cc", "property": "refractive index and optical absorption", "method": {"name": "r²SCAN by independent particles, moved to HSE06's gap, without excitons, local fields, phonons or spin–orbit coupling", "program": "dft", "known_error": "In our tests on 54 crystals with direct gaps over 1.2 eV, it missed the refractive index measured below the gap by 3% on average, while Abbe numbers were about a quarter too high, and absorption near the edge was often only half the measured."}, "notes": ["The onsets share the error of HSE06's gap. In our tests on 19 crystals other than halides to which it gave over 6 eV, HSE06 missed the measured gap, mostly an edge of absorption, by 0.65 eV on average, and was usually too narrow.", "The remaining notes are on the crystal's structure and ground state.", "Nearly all the compounds of Ra from which the hull is built are copies of like elements' compounds, so a missing competing phase is likelier than usual.", "The gap in r²SCAN is typically 20 to 30% too narrow, by our tests."], "values": {"refractive_index_at_long_wavelengths": 1.65, "electronic_permittivity": 2.71, "refractive_index_at_589_nm": 1.66, "birefringence_at_long_wavelengths": 0.008, "birefringence_at_589_nm": 0.009, "abbe_number": 86, "onset_of_direct_absorption_at_1_per_μm_eV": 8.32, "onset_above_band_gap_eV": 0.7, "onset_of_direct_absorption_at_10_per_μm_eV": 9.09, "direct_absorption_at_589_nm_per_μm": 0, "efficiency_of_an_ideal_solar_cell_0.5_μm_thick_by_direct_absorption_percent": 0.0}, "structure": {"cell": {"a": 7.007, "b": 7.02, "c": 9.157, "beta": 112.26}, "sites": [["Ra", "4a", 0, 0.1262, 0], ["Be", "4a", 0.0915, 0.3873, 0.6654], ["P", "4a", 0.4276, 0.1395, 0.835], ["O", "4a", 0.0828, 0.2074, 0.3406], ["O", "4a", 0.212, 0.1844, 0.7088], ["O", "4a", 0.4031, 0.1244, 0.9956], ["O", "4a", 0.4978, 0.0571, 0.2968], ["F", "4a", 0.2442, 0.4557, 0.1557]], "relaxed_in": "r²SCAN", "starting_structure": "a guess, made by putting other elements into another crystal's structure, with its cell estimated from like compounds, by learned potentials and a fit to DFT's volumes"}, "ground_state": {"method": "r²SCAN", "program": "dft", "energy_above_hull_meV_per_atom": 0, "magnetic_order": "none"}, "notes_on_the_results": {"notes": ["Every transition is moved up by 1.03 eV, which makes the least direct gap 7.88 eV, as in HSE06. The band gap in HSE06 is 7.62 eV, and without phonons nothing is absorbed between the two.", "The transition across r²SCAN's least direct gap, at Γ, is weak: its Kane energy 2|p|²/m is 0.24 eV, as a mean over polarisations. That is summed over the 2 transitions within about 0.03 eV of the lowest. The first transition at that point whose mean Kane energy is 1 eV or more lies 0.94 eV higher.", "Direct absorption that is under 1 per μm, but can still matter in a thick piece, begins at the least direct gap of 7.88 eV.", "Some polarisation reaches 1 per μm at 8.18 eV, and at 8.59 eV all of them do, a spread of 0.41 eV. The first polarisation lies at 23° from c and the last nearly perpendicular to the bc plane, 73° apart.", "Up to 15 eV, the mean ε₂, smoothed by 0.1 eV, has peaks of 3.3 at 10.9 eV and 3.2 at 13.9 eV."]}, "run_times": {"this_property": ["HSE06 single point with band energies (16 atoms, 30 k-points, bands at 6 k-points): 56 s on 16 vCPUs (Intel Xeon).", "r²SCAN single point with independent-particle optics, 2 runs (16 atoms, 96 k-points): 76 s (1 k-point for the optics, 45 empty bands) and 13 min (63 empty bands, k·p interpolation between the k-points) on 4 vCPUs (Intel Xeon).", "Together these used 74 vCPU-minutes."]}}